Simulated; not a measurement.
{"formula": "Nb2C", "space_group": "P-3m1", "property": "core-level binding energy in X-ray photoemission", "of": {"line": "C 1s"}, "method": {"name": "HSE06 without the valence electrons' spin–orbit coupling, with a core electron lifted to the Fermi level on one atom in a supercell of 54 atoms, and the valence electrons relaxed (ΔSCF)", "program": "dft", "known_error": "In our tests without moments, this calculation in HSE06 missed 25 measured lines of B to Ti by 0.45 eV on average, mostly on the low side."}, "notes": ["The energies are the calculation's own, with no measured line to set their scale. In the supercell, the DFT code's search for a lower state of the electrons was off. Satellites, vibrations and surfaces are left out.", "The remaining notes are on the crystal's structure and ground state.", "A real form can lie above another if it is made at high pressure or temperature. DFT can also misrank two forms, as r²SCAN puts rutile above anatase, and hcp Co above bcc."], "caution": "The crystal's structure or ground state is in some doubt; see the notes after the results.", "structure": {"cell": {"a": 3.133, "c": 4.983}, "sites": [["Nb", "2d", "1/3", "2/3", 0.2504], ["C", "1a", 0, 0, 0]], "relaxed_in": "r²SCAN", "starting_structure": "a calculated one from the Materials Project"}, "values": {"binding_energy_from_the_fermi_level_eV": 282.39, "counted_from": "the Fermi level"}, "ground_state": {"method": "r²SCAN", "program": "dft", "energy_above_hull_meV_per_atom": 11, "magnetic_order": "none"}, "notes_on_the_results": {"notes": ["The same calculation in plain r²SCAN gives 282.58 eV. Part of that difference is the core's own, and alike in all of the element's crystals.", "The remaining notes are on the crystal's structure and ground state.", "The crystal lies 11 meV per atom above another structure of this formula, one from the Materials Project in space group Pnma."]}, "run_times": {"this_property": ["HSE06 single point (3 atoms, 864 k-points): 27 s on 16 vCPUs (AMD EPYC).", "HSE06 ΔSCF core-level binding energy from a ground state and a spin-polarised core-hole run (54 atoms, 48 k-points): 26 min on 32 vCPUs (Intel Xeon).", "r²SCAN single point (3 atoms, 864 k-points): 5 s on 4 vCPUs (AMD EPYC).", "r²SCAN ΔSCF core-level binding energy from a ground state and a spin-polarised core-hole run (54 atoms, 48 k-points): 71 s on 16 vCPUs (AMD EPYC).", "Together these used 14 vCPU-hours."]}}